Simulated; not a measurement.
{"formula": "Mg6GaSn2", "space_group": "Immm", "property": "relaxed structure and formation energy", "method": {"name": "r²SCAN", "program": "dft", "known_error": "On alloys and other crystals with few anions or none in our tests, it missed measured formation enthalpies by 0.05 eV per atom and volumes by 1.5% on average. Its competing phases and elements may have used any of our builds. Put on one zero, their energies agreed within 0.13 meV per atom in nine of ten, but about one magnetic run in fifty ended in another state."}, "notes": ["A learned potential took the relaxation's first steps, and DFT finished it. No distortion of lower symmetry was looked for, except any that an order of spins or orbitals brings, so the crystal may be unstable against one.", "The values with spin–orbit coupling rest on a further run, with no atom moved. All the others leave it out.", "The hull is built from a list of measured and predicted phases of these elements, in the same method. Most of those were relaxed by a learned potential and then loosely by DFT, which in a few left the potential's cell as it was.", "The states at the Fermi level are averaged over about 0.1 eV.", "A label such as Mg1 counts that element's sites, in the structure's order.", "The formation energy is relative to hcp Mg, α-Ga and grey Sn.", "Our list of phases has no other structure of this formula, so none was compared.", "r²SCAN puts grey tin, the reference for Sn, about 0.1 eV per atom too far below white tin, the metal (against the real difference in Mehl et al., arXiv:2010.07168). So a metal's formation energy can be about 0.1 eV too high for each Sn atom, as our fit to measured intermetallics also finds, with a wide scatter. That changes its energy above the hull only where elemental Sn is a competing phase."], "structure": {"cell": {"a": 4.702, "b": 6.666, "c": 14.146}, "sites": [["Mg", "4g", 0, 0.2349, 0], ["Mg", "8l", 0, 0.2587, 0.3406], ["Ga", "2b", 0, 0.5, 0.5], ["Sn", "4j", 0.5, 0, 0.3336]], "relaxed_in": "r²SCAN", "before_relaxation": {"source": "a calculated one, made by putting other elements into a structure from the Materials Project or the Crystallography Open Database and relaxing it with the learned potential PET-OMat", "space_group": "Immm", "cell": {"a": 4.744, "b": 6.718, "c": 14.219}, "sites": [["Mg", "4g", 0, 0.2353, 0], ["Mg", "8l", 0, 0.2578, 0.3402], ["Ga", "2b", 0, 0.5, 0.5], ["Sn", "4j", 0.5, 0, 0.3335]]}}, "values": {"formation_energy_eV_per_atom": -0.203, "energy_above_hull_meV_per_atom": 22, "cohesive_energy_eV_per_atom": 2.38, "band_gap_eV": 0.0, "states_at_fermi_level_per_eV_per_atom": 0.29, "unenhanced_sommerfeld_coefficient_mJ_per_K2_per_mol_of_atoms": 0.68, "density_g_per_cm3": 3.39, "volume_Å3_per_atom": 24.63, "magnetic_order": "none", "formation_energy_with_spin_orbit_eV_per_atom": -0.205, "band_gap_with_spin_orbit_eV": 0.0, "states_at_fermi_level_with_spin_orbit_per_eV_per_atom": 0.29, "dimensions_of_bonding": 3, "is_polar": false, "nearest_neighbours_Å": {"Mg–Ga": 2.77, "Mg–Sn": 2.92}, "neighbours": {"Mg1": "2 Ga at 2.82 Å, 2 Sn at 2.94 Å and 6 Mg (1 at 3.13, 4 at 3.26 and 1 at 3.53 Å)", "Mg2": "1 Ga at 2.77 Å, 3 Sn (2 at 2.92 and 1 at 2.94 Å) and 6 Mg at 3.22 to 3.48 Å", "Ga": "8 Mg (4 at 2.77 and 4 at 2.82 Å) [cube]", "Sn": "8 Mg (4 at 2.92 and 4 at 2.94 Å) [cube]"}, "lowest_mixture_of_other_formulas": [{"formula": "Mg2Sn", "space_group": "Fm-3m", "share_of_atoms": 0.667, "formation_energy_eV_per_atom": -0.26, "structure_is_from": "the Materials Project"}, {"formula": "Mg2Ga", "space_group": "P-62c", "share_of_atoms": 0.333, "formation_energy_eV_per_atom": -0.154, "structure_is_from": "the Materials Project"}], "energy_above_that_mixture_meV_per_atom": 22}, "notes_on_the_results": {"notes": ["No lower state came from starting with parallel or opposed spins."]}, "run_times": {"relaxation_and_ground_state": ["The learned potential PET-MAD, first guess at the structure, which DFT may not use (9 atoms): 11 s on 4 vCPUs (Intel Xeon).", "r²SCAN single point, 7 runs (9 atoms): from 7 s (144 k-points, light settings) to 13 s (48 k-points, spin-polarised) on 4 vCPUs (AMD EPYC), summing to 71 s.", "r²SCAN single point, 4 runs (18 atoms, spin-polarised, light settings): from 7 s (72 k-points) to 13 s (120 k-points) on 16 vCPUs (AMD EPYC), summing to 38 s.", "r²SCAN relaxation, 2 runs (9 atoms, 4 steps): 10 s (200 k-points) and 11 s (432 k-points) on 16 vCPUs (AMD EPYC).", "r²SCAN single point with band energies (9 atoms, 192 k-points, bands at 175 k-points): 13 s on 16 vCPUs (AMD EPYC).", "r²SCAN single point with density of states (9 atoms, 72 k-points, 576-point k-mesh for the density of states): 10 s on 4 vCPUs (AMD EPYC).", "r²SCAN+SOC single point with density of states (9 atoms, 72 k-points, 576-point k-mesh for the density of states): 17 s on 16 vCPUs (AMD EPYC).", "Together these used 30 vCPU-minutes."]}}